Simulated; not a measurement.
{"formula": "La3ZnIn", "space_group": "Cmcm", "property": "magnetic ground state among collinear orders", "method": {"name": "r²SCAN", "program": "dft", "known_error": "On metals with no moment on V to Ni or in an f shell in our tests, it told rightly whether a magnet has a net moment or is an antiferromagnet in 4 of 7, gave moments to 7 of 18 that have no magnetic order, and made weak magnets' moments several times too large. Its competing phases and elements may have used any of our builds. Put on one zero, their energies agreed within 0.13 meV per atom in nine of ten, but about one magnetic run in fifty ended in another state."}, "notes": ["The moments are spins alone, and a site's is that within a sphere whose radius is about 0.4 of its atom's shortest bond.", "A label such as La1 counts that element's sites, in the structure's order.", "The polarisation is averaged over about 0.1 eV.", "r²SCAN can give a metal moments that are too large, or that the real one lacks, and can choose the wrong order."], "caution": "Some of these results are doubtful; see the notes after them.", "structure": {"cell": {"a": 5.567, "b": 20.016, "c": 5.562}, "sites": [["La", "4c", 0, 0.0636, 0.25], ["La", "4c", 0, 0.2494, 0.25], ["La", "4c", 0, 0.4349, 0.25], ["Zn", "4c", 0, 0.651, 0.25], ["In", "4c", 0, 0.8446, 0.25]], "relaxed_in": "r²SCAN", "starting_structure": "a calculated one from the Alexandria database"}, "values": {"magnetic_order": "ferromagnetic", "kind_of_order_is_decided_in_this_method": false, "net_moment_μB_per_formula_unit": 1.32, "magnetisation_T": 0.1, "site_moments_μB": {"La1": 0.27, "La2": 0.07, "La3": 0.25, "Zn": -0.04}, "spin_polarisation_at_fermi_level_percent": 25, "list_of_orders": [{"order": "parallel spins", "energy_meV_per_magnetic_atom": 0}, {"order": "spins opposed in none of the La1–La1 pairs at 3.77 Å, none at 5.56 Å, none of the La3–La3 pairs at 5.56 Å and all of the La1–La3 pairs at 7.43 Å", "energy_meV_per_magnetic_atom": 2.6}, {"order": "spins opposed in half of the La3–La3 pairs at 5.56 Å (0.3 μB on only half of the La)", "energy_meV_per_magnetic_atom": 4.1}]}, "ground_state": {"method": "r²SCAN", "program": "dft", "energy_above_hull_meV_per_atom": 49}, "notes_on_the_results": {"notes": ["By their coarse meshes of k-points, the list's energies can be several meV off.", "The magnetic order is undecided, since the lowest states are too close to rank with confidence. One of them has opposed spins and no net moment, and the values are for another.", "This is the lowest state found from 21 collinear starts. The list's distances and energies, per magnetic atom, are from rougher runs with fewer k-points, on the structure relaxed from parallel spins. With the two compared states relaxed and with the full k-points, the best other state lies 1.4 meV per magnetic atom higher. The list leaves out further states, from +4.2 up. The atoms that count as magnetic here are 2/3 of the La."]}}